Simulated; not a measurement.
{"material": "amorphous Lu₂O₃ on 4H-SiC", "family": "amorphous insulators on GaN and silicon carbide", "design": {"channel": "4H-SiC", "host": "Lu", "guest": null, "share": 0.1, "nitrogen": 0}, "what": "one periodic stack of partly crystallised Lu₂O₃ and 4H-SiC(0001), with two interfaces", "formula": "Lu38C120H24O69Si120", "method": "Quenched from the melt with the learned potential PET-MAD, and partly relaxed in r²SCAN with the channel's inner planes held. The barriers use this stack's line-up, HSE06 edges for the channel, and dielectric-dependent PBE0 edges for the vibrating glass. The channel is two mirrored halves, whose backs are capped with hydrogen and face each other across a gap.", "check_against_measurements": {"summary": "Barriers for holes were compared with 18 photoemission values from three groups, mostly of simple oxides on GaN. A change of insulator within one group's values was 0.63 eV off, against 1.03 eV for predicting no change, but among the metal oxides alone it was hardly better than predicting no change. Barriers for electrons failed the same check (1.6 eV off, no better than no change), and oxynitrides, the interface's own dipole and the other properties are unchecked.", "properties": {"barrier for holes": {"bar": "missed, with an error in a change of 0.63 eV, where 0.5 was allowed and predicting no change gives 1.03", "least_change_taken_as_resolved": "0.65 eV"}}, "failed": {"barrier for electrons": "an error in a change of 1.63 eV, against a bar of 0.50 and 1.60 for predicting no change"}}, "known_limit": "Against 12 measured cases on GaN and SiC, ten of this method's conduction edges were within about 0.8 eV, as often high as low. MgO's was about 3 eV too low, and that of an oxide of Al and Ti 1.5 eV too high. So a change in the barrier for electrons between insulators was no better than predicting none.", "caveats": ["By our own rule, a cell is partly crystallised if its cations' strongest Bragg peak is over half a perfect crystal's. Glassy ones have 0.15 to 0.4 of it, and some lie between.", "The hybrid's gaps of these glasses can miss those of real films by about 2 eV either way. Silica's is 9.9 eV against a measured 8.9 (Afanas'ev and Stesmans, 2000), and MgO's barriers on GaN are 2.3 eV for holes and 0.1 for electrons, against a measured 1.2 and 2.8 (Supardan and colleagues, 2019)."], "caution": "Some of these results are doubtful; see the notes after them.", "quench_ps": 13.8, "partly_crystallised": true, "strongest_bragg_peak_of_the_cations": 0.551, "barriers_ev": {"electrons": -0.064, "holes": 2.421}, "r2scan_gap_at_one_k_point_ev": 2.266, "largest_force_left_ev_angstrom": 0.069, "structure_from_learned_potential": {"lattice_angstrom": [[9.228, 5.328, 0.0], [-9.228, 5.328, 0.0], [0.0, 0.0, 44.489]], "sites_fractional": [["Si", 0.0025, 0.5007, 0.6158], ["Si", 0.1697, 0.8317, 0.6168], ["Si", 0.003, 0.0024, 0.6156], ["Si", 0.1715, 0.3372, 0.6167], ["Si", 0.3378, 0.6681, 0.6153], ["Si", 0.3349, 0.1669, 0.6161], ["Si", 0.5027, 0.5016, 0.6152], ["Si", 0.6706, 0.8353, 0.6148], ["Si", 0.5019, 0.0008, 0.6156], ["Si", 0.6667, 0.3344, 0.6167], ["Si", 0.8352, 0.6647, 0.6155], ["Si", 0.838, 0.1685, 0.616], ["C", 0.1695, 0.6668, 0.6018], ["C", 0.3343, 0.9998, 0.6021], ["C", 0.1696, 0.1687, 0.6021], ["C", 0.3366, 0.5018, 0.6015], ["C", 0.5032, 0.8351, 0.6015], ["C", 0.5009, 0.3336, 0.6019], ["C", 0.6698, 0.6677, 0.6015], ["C", 0.8364, 0.0017, 0.6013], ["C", 0.6693, 0.1684, 0.6026], ["C", 0.8345, 0.4986, 0.6017], ["C", 0.003, 0.8336, 0.6026], ["C", 0.0033, 0.3349, 0.602], ["Si", 0.167, 0.6667, 0.5594], ["Si", 0.3332, 0.9998, 0.5596], ["Si", 0.1672, 0.1672, 0.5596], ["Si", 0.3335, 0.5001, 0.5593], ["Si", 0.5004, 0.8337, 0.5592], ["Si", 0.5, 0.3332, 0.5594], ["Si", 0.6672, 0.6668, 0.5592], ["Si", 0.8339, 0.0004, 0.5591], ["Si", 0.6672, 0.1672, 0.5597], ["Si", 0.8333, 0.4994, 0.5594], ["Si", 0.0007, 0.8334, 0.5597], ["Si", 0.0005, 0.3336, 0.5596], ["C", 0.1667, 0.5, 0.5454], ["C", 0.3333, 0.8333, 0.5454], ["C", 0.1667, 1.0, 0.5454], ["C", 0.3333, 0.3333, 0.5454], ["C", 0.5, 0.6667, 0.5454], ["C", 0.5, 0.1667, 0.5454], ["C", 0.6667, 0.5, 0.5454], ["C", 0.8333, 0.8333, 0.5454], ["C", 0.6667, 1.0, 0.5454], ["C", 0.8333, 0.3333, 0.5454], ["C", 0.0, 0.6667, 0.5454], ["C", 0.0, 0.1667, 0.5454], ["Si", 0.1667, 0.5, 0.5028], ["Si", 0.3333, 0.8333, 0.5028], ["Si", 0.1667, 1.0, 0.5028], ["Si", 0.3333, 0.3333, 0.5028], ["Si", 0.5, 0.6667, 0.5028], ["Si", 0.5, 0.1667, 0.5028], ["Si", 0.6667, 0.5, 0.5028], ["Si", 0.8333, 0.8333, 0.5028], ["Si", 0.6667, 1.0, 0.5028], ["Si", 0.8333, 0.3333, 0.5028], ["Si", 0.0, 0.6667, 0.5028], ["Si", 0.0, 0.1667, 0.5028], ["C", 0.1667, 0.6667, 0.4886], ["C", 0.3333, 0.0, 0.4886], ["C", 0.1667, 0.1667, 0.4886], ["C", 0.3333, 0.5, 0.4886], ["C", 0.5, 0.8333, 0.4886], ["C", 0.5, 0.3333, 0.4886], ["C", 0.6667, 0.6667, 0.4886], ["C", 0.8333, 0.0, 0.4886], ["C", 0.6667, 0.1667, 0.4886], ["C", 0.8333, 0.5, 0.4886], ["C", 0.0, 0.8333, 0.4886], ["C", 0.0, 0.3333, 0.4886], ["Si", 0.1667, 0.6667, 0.4462], ["Si", 0.3333, 0.0, 0.4462], ["Si", 0.1667, 0.1667, 0.4462], ["Si", 0.3333, 0.5, 0.4462], ["Si", 0.5, 0.8333, 0.4462], ["Si", 0.5, 0.3333, 0.4462], ["Si", 0.6667, 0.6667, 0.4462], ["Si", 0.8333, 0.0, 0.4462], ["Si", 0.6667, 0.1667, 0.4462], ["Si", 0.8333, 0.5, 0.4462], ["Si", 0.0, 0.8333, 0.4462], ["Si", 0.0, 0.3333, 0.4462], ["C", 1.0, 0.5, 0.4322], ["C", 0.1667, 0.8333, 0.4322], ["C", 0.0, 0.0, 0.4322], ["C", 0.1667, 0.3333, 0.4322], ["C", 0.3333, 0.6667, 0.4322], ["C", 0.3333, 0.1667, 0.4322], ["C", 0.5, 0.5, 0.4322], ["C", 0.6667, 0.8333, 0.4322], ["C", 0.5, 1.0, 0.4322], ["C", 0.6667, 0.3333, 0.4322], ["C", 0.8333, 0.6667, 0.4322], ["C", 0.8333, 0.1667, 0.4322], ["Si", 1.0, 0.5, 0.3896], ["Si", 0.1667, 0.8333, 0.3896], ["Si", 0.0, 0.0, 0.3896], ["Si", 0.1667, 0.3333, 0.3896], ["Si", 0.3333, 0.6667, 0.3896], ["Si", 0.3333, 0.1667, 0.3896], ["Si", 0.5, 0.5, 0.3896], ["Si", 0.6667, 0.8333, 0.3896], ["Si", 0.5, 1.0, 0.3896], ["Si", 0.6667, 0.3333, 0.3896], ["Si", 0.8333, 0.6667, 0.3896], ["Si", 0.8333, 0.1667, 0.3896], ["C", 0.1667, 0.6667, 0.3754], ["C", 0.3333, 0.0, 0.3754], ["C", 0.1667, 0.1667, 0.3754], ["C", 0.3333, 0.5, 0.3754], ["C", 0.5, 0.8333, 0.3754], ["C", 0.5, 0.3333, 0.3754], ["C", 0.6667, 0.6667, 0.3754], ["C", 0.8333, 0.0, 0.3754], ["C", 0.6667, 0.1667, 0.3754], ["C", 0.8333, 0.5, 0.3754], ["C", 0.0, 0.8333, 0.3754], ["C", 0.0, 0.3333, 0.3754], ["H", 0.1667, 0.6667, 0.3514], ["H", 0.3333, 0.0, 0.3514], ["H", 0.1667, 0.1667, 0.3514], ["H", 0.3333, 0.5, 0.3514], ["H", 0.5, 0.8333, 0.3514], ["H", 0.5, 0.3333, 0.3514], ["H", 0.6667, 0.6667, 0.3514], ["H", 0.8333, 0.0, 0.3514], ["H", 0.6667, 0.1667, 0.3514], ["H", 0.8333, 0.5, 0.3514], ["H", 0.0, 0.8333, 0.3514], ["H", 0.0, 0.3333, 0.3514], ["Si", 0.9939, 0.5014, 0.0007], ["Si", 0.1649, 0.8365, 0.0001], ["Si", 0.9915, 0.0012, 0.9995], ["Si", 0.1669, 0.3382, 0.9994], ["Si", 0.3301, 0.6704, 0.9995], ["Si", 0.3294, 0.1696, 0.999], ["Si", 0.4974, 0.5012, 0.9999], ["Si", 0.6651, 0.839, 0.999], ["Si", 0.5039, 0.0048, 0.9981], ["Si", 0.6596, 0.331, 0.0003], ["Si", 0.8296, 0.6632, 0.9978], ["Si", 0.837, 0.1758, 0.0009], ["C", 0.1636, 0.6691, 0.014], ["C", 0.3347, 0.0036, 0.0128], ["C", 0.1623, 0.168, 0.0135], ["C", 0.3327, 0.5045, 0.0139], ["C", 0.4981, 0.8359, 0.0132], ["C", 0.4948, 0.3341, 0.0143], ["C", 0.6662, 0.6703, 0.0126], ["C", 0.8291, 0.0032, 0.0144], ["C", 0.6657, 0.1677, 0.0144], ["C", 0.8279, 0.4997, 0.0144], ["C", 0.9958, 0.8333, 0.0129], ["C", 0.0028, 0.3396, 0.0148], ["Si", 0.1662, 0.6671, 0.0565], ["Si", 0.3341, 0.001, 0.056], ["Si", 0.166, 0.167, 0.0562], ["Si", 0.3332, 0.5008, 0.0564], ["Si", 0.4999, 0.8339, 0.0562], ["Si", 0.4988, 0.3333, 0.0565], ["Si", 0.667, 0.6675, 0.0559], ["Si", 0.8324, 0.0003, 0.0566], ["Si", 0.6661, 0.1663, 0.0566], ["Si", 0.8323, 0.5002, 0.0565], ["Si", 0.999, 0.8329, 0.056], ["Si", 0.0008, 0.3344, 0.0568], ["C", 0.1667, 0.5, 0.0706], ["C", 0.3333, 0.8333, 0.0706], ["C", 0.1667, 1.0, 0.0706], ["C", 0.3333, 0.3333, 0.0706], ["C", 0.5, 0.6667, 0.0706], ["C", 0.5, 0.1667, 0.0706], ["C", 0.6667, 0.5, 0.0706], ["C", 0.8333, 0.8333, 0.0706], ["C", 0.6667, 1.0, 0.0706], ["C", 0.8333, 0.3333, 0.0706], ["C", 0.0, 0.6667, 0.0706], ["C", 0.0, 0.1667, 0.0706], ["Si", 0.1667, 0.5, 0.1132], ["Si", 0.3333, 0.8333, 0.1132], ["Si", 0.1667, 1.0, 0.1132], ["Si", 0.3333, 0.3333, 0.1132], ["Si", 0.5, 0.6667, 0.1132], ["Si", 0.5, 0.1667, 0.1132], ["Si", 0.6667, 0.5, 0.1132], ["Si", 0.8333, 0.8333, 0.1132], ["Si", 0.6667, 1.0, 0.1132], ["Si", 0.8333, 0.3333, 0.1132], ["Si", 0.0, 0.6667, 0.1132], ["Si", 0.0, 0.1667, 0.1132], ["C", 0.1667, 0.6667, 0.1274], ["C", 0.3333, 0.0, 0.1274], ["C", 0.1667, 0.1667, 0.1274], ["C", 0.3333, 0.5, 0.1274], ["C", 0.5, 0.8333, 0.1274], ["C", 0.5, 0.3333, 0.1274], ["C", 0.6667, 0.6667, 0.1274], ["C", 0.8333, 0.0, 0.1274], ["C", 0.6667, 0.1667, 0.1274], ["C", 0.8333, 0.5, 0.1274], ["C", 0.0, 0.8333, 0.1274], ["C", 0.0, 0.3333, 0.1274], ["Si", 0.1667, 0.6667, 0.1698], ["Si", 0.3333, 0.0, 0.1698], ["Si", 0.1667, 0.1667, 0.1698], ["Si", 0.3333, 0.5, 0.1698], ["Si", 0.5, 0.8333, 0.1698], ["Si", 0.5, 0.3333, 0.1698], ["Si", 0.6667, 0.6667, 0.1698], ["Si", 0.8333, 0.0, 0.1698], ["Si", 0.6667, 0.1667, 0.1698], ["Si", 0.8333, 0.5, 0.1698], ["Si", 0.0, 0.8333, 0.1698], ["Si", 0.0, 0.3333, 0.1698], ["C", 1.0, 0.5, 0.1838], ["C", 0.1667, 0.8333, 0.1838], ["C", 0.0, 0.0, 0.1838], ["C", 0.1667, 0.3333, 0.1838], ["C", 0.3333, 0.6667, 0.1838], ["C", 0.3333, 0.1667, 0.1838], ["C", 0.5, 0.5, 0.1838], ["C", 0.6667, 0.8333, 0.1838], ["C", 0.5, 1.0, 0.1838], ["C", 0.6667, 0.3333, 0.1838], ["C", 0.8333, 0.6667, 0.1838], ["C", 0.8333, 0.1667, 0.1838], ["Si", 1.0, 0.5, 0.2264], ["Si", 0.1667, 0.8333, 0.2264], ["Si", 0.0, 0.0, 0.2264], ["Si", 0.1667, 0.3333, 0.2264], ["Si", 0.3333, 0.6667, 0.2264], ["Si", 0.3333, 0.1667, 0.2264], ["Si", 0.5, 0.5, 0.2264], ["Si", 0.6667, 0.8333, 0.2264], ["Si", 0.5, 1.0, 0.2264], ["Si", 0.6667, 0.3333, 0.2264], ["Si", 0.8333, 0.6667, 0.2264], ["Si", 0.8333, 0.1667, 0.2264], ["C", 0.1667, 0.6667, 0.2406], ["C", 0.3333, 0.0, 0.2406], ["C", 0.1667, 0.1667, 0.2406], ["C", 0.3333, 0.5, 0.2406], ["C", 0.5, 0.8333, 0.2406], ["C", 0.5, 0.3333, 0.2406], ["C", 0.6667, 0.6667, 0.2406], ["C", 0.8333, 0.0, 0.2406], ["C", 0.6667, 0.1667, 0.2406], ["C", 0.8333, 0.5, 0.2406], ["C", 0.0, 0.8333, 0.2406], ["C", 0.0, 0.3333, 0.2406], ["H", 0.1667, 0.6667, 0.2646], ["H", 0.3333, 0.0, 0.2646], ["H", 0.1667, 0.1667, 0.2646], ["H", 0.3333, 0.5, 0.2646], ["H", 0.5, 0.8333, 0.2646], ["H", 0.5, 0.3333, 0.2646], ["H", 0.6667, 0.6667, 0.2646], ["H", 0.8333, 0.0, 0.2646], ["H", 0.6667, 0.1667, 0.2646], ["H", 0.8333, 0.5, 0.2646], ["H", 0.0, 0.8333, 0.2646], ["H", 0.0, 0.3333, 0.2646], ["Lu", 0.6946, 0.081, 0.8], ["Lu", 0.6734, 0.0189, 0.683], ["O", 0.2794, 0.7129, 0.8415], ["O", 0.1788, 0.8254, 0.6538], ["O", 0.2375, 0.1672, 0.9041], ["Lu", 0.0778, 0.2316, 0.8088], ["O", 0.8712, 0.0862, 0.8962], ["O", 0.1712, 0.8459, 0.9627], ["O", 0.0337, 0.0673, 0.8412], ["Lu", 0.1817, 0.6443, 0.6839], ["O", 0.777, 0.7661, 0.7728], ["O", 0.4644, 0.5569, 0.8371], ["O", 0.6136, 0.4034, 0.8376], ["Lu", 0.9469, 0.298, 0.8783], ["Lu", 0.6778, 0.5636, 0.747], ["O", 0.8341, 0.6576, 0.6523], ["O", 0.8907, 0.5891, 0.7756], ["O", 0.1668, 0.3843, 0.9004], ["O", 0.9595, 0.5795, 0.8324], ["O", 0.7682, 0.2468, 0.8379], ["O", 0.6482, 0.4306, 0.8993], ["O", 0.5058, 0.5062, 0.6521], ["O", 0.661, 0.3416, 0.6536], ["Lu", 0.4116, 0.8509, 0.7467], ["O", 0.9795, 0.4981, 0.8996], ["O", 0.1802, 0.3552, 0.9624], ["O", 0.9836, 0.5009, 0.964], ["O", 0.0044, 0.5076, 0.6526], ["Lu", 0.8121, 0.9463, 0.7462], ["Lu", 0.1348, 0.0034, 0.9371], ["Lu", 0.949, 0.776, 0.8062], ["Lu", 0.6593, 0.6753, 0.9365], ["O", 0.5139, 0.9994, 0.9604], ["Lu", 0.3306, 0.8521, 0.9345], ["O", 0.5217, 0.0249, 0.714], ["Lu", 0.3116, 0.4777, 0.7452], ["O", 0.8444, 0.1436, 0.7136], ["O", 0.1757, 0.3416, 0.6531], ["Lu", 0.9524, 0.3185, 0.7445], ["O", 0.3623, 0.1632, 0.7175], ["Lu", 0.3144, 0.5554, 0.8709], ["O", 0.9043, 0.1213, 0.7787], ["Lu", 0.3406, 0.9999, 0.6833], ["O", 0.7721, 0.7381, 0.8339], ["O", 0.1471, 0.2888, 0.7241], ["Lu", 0.6084, 0.2492, 0.8702], ["O", 0.6652, 0.8477, 0.9613], ["Lu", 0.1418, 0.506, 0.935], ["O", 0.6076, 0.8881, 0.7695], ["Lu", 0.1778, 0.1082, 0.7446], ["Lu", 0.6366, 0.5759, 0.8687], ["O", 0.844, 0.164, 0.6528], ["O", 0.5902, 0.377, 0.776], ["O", 0.6625, 0.3801, 0.7142], ["O", 0.2693, 0.6865, 0.9023], ["Lu", 0.3319, 0.913, 0.8177], ["Lu", 0.609, 0.741, 0.8052], ["Lu", 0.1025, 0.6966, 0.8733], ["Lu", 0.7933, 0.4294, 0.9322], ["O", 0.3465, 0.6704, 0.6523], ["O", 0.7696, 0.7682, 0.8955], ["Lu", 0.1292, 0.5687, 0.8094], ["Lu", 0.8634, 0.8287, 0.6822], ["O", 0.1785, 0.8888, 0.9006], ["O", 0.131, 0.8626, 0.8368], ["O", 0.3401, 0.1651, 0.6532], ["O", 0.8635, 0.6749, 0.7134], ["O", 0.0857, 0.9113, 0.769], ["O", 0.4078, 0.0947, 0.8487], ["Lu", 0.0306, 0.1847, 0.6835], ["O", 0.2332, 0.7481, 0.7783], ["O", 0.0086, 0.5109, 0.7159], ["O", 0.6447, 0.3166, 0.9647], ["O", 0.7298, 0.2244, 0.9057], ["O", 0.6843, 0.8344, 0.7069], ["O", 0.254, 0.246, 0.7844], ["Lu", 0.5638, 0.2062, 0.7461], ["O", 0.6588, 0.9257, 0.8337], ["Lu", 0.4853, 0.3417, 0.6841], ["O", 0.3183, 0.6776, 0.9623], ["Lu", 0.3361, 0.3558, 0.9299], ["O", 0.4899, 0.5018, 0.7144], ["O", 0.4945, 0.4997, 0.9631], ["Lu", 0.2032, 0.0485, 0.8656], ["O", 0.4757, 0.0385, 0.7813], ["O", 0.3149, 0.1683, 0.962], ["O", 0.1264, 0.4255, 0.7761], ["O", 0.228, 0.8249, 0.7136], ["Lu", 0.5012, 0.6604, 0.6833], ["Lu", 0.7332, 0.0569, 0.9336], ["O", 0.4725, 0.5543, 0.9021], ["Lu", 0.8381, 0.4946, 0.684], ["O", 0.7662, 0.2711, 0.7704], ["Lu", 0.0474, 0.7228, 0.7436], ["O", 0.0, 0.0058, 0.6524], ["O", 0.3479, 0.6556, 0.7166], ["O", 0.1143, 0.3998, 0.8403], ["O", 0.999, 0.9957, 0.7136], ["O", 0.8171, 0.6453, 0.9606], ["O", 0.4865, 0.5564, 0.7757], ["Lu", 0.8246, 0.9325, 0.8627], ["O", 0.9745, 0.9961, 0.9632], ["Lu", 0.7734, 0.4149, 0.8072], ["Lu", 0.4492, 0.389, 0.807], ["O", 0.6737, 0.8365, 0.6519], ["O", 0.5019, 0.9997, 0.6526], ["O", 0.8541, 0.1972, 0.9649]]}, "structure_after_r2scan": {"lattice_angstrom": [[9.228, 5.328, 0.0], [-9.228, 5.328, 0.0], [0.0, 0.0, 44.489]], "sites_fractional": [["Si", 0.0032, 0.4978, 0.6158], ["Si", 0.17, 0.8287, 0.6173], ["Si", 0.0028, 0.9993, 0.6153], ["Si", 0.1719, 0.335, 0.6169], ["Si", 0.3387, 0.6657, 0.6153], ["Si", 0.3343, 0.163, 0.6165], ["Si", 0.5026, 0.4979, 0.615], ["Si", 0.671, 0.8322, 0.6149], ["Si", 0.5035, 0.9985, 0.6159], ["Si", 0.6678, 0.3315, 0.6166], ["Si", 0.8353, 0.6611, 0.6155], ["Si", 0.8387, 0.1662, 0.6162], ["C", 0.1701, 0.6646, 0.6021], ["C", 0.335, 0.9971, 0.6026], ["C", 0.1698, 0.1663, 0.6024], ["C", 0.3369, 0.4994, 0.6016], ["C", 0.5039, 0.8329, 0.6017], ["C", 0.5009, 0.3302, 0.6021], ["C", 0.67, 0.6648, 0.6017], ["C", 0.8363, 0.9992, 0.6014], ["C", 0.6701, 0.1661, 0.6027], ["C", 0.8353, 0.4962, 0.6018], ["C", 0.0031, 0.8308, 0.6028], ["C", 0.0037, 0.3325, 0.6021], ["Si", 0.1672, 0.6664, 0.5595], ["Si", 0.3333, 0.9993, 0.5597], ["Si", 0.1673, 0.1669, 0.5597], ["Si", 0.3335, 0.4996, 0.5593], ["Si", 0.5006, 0.8333, 0.5593], ["Si", 0.4999, 0.3325, 0.5595], ["Si", 0.6672, 0.6664, 0.5592], ["Si", 0.8337, 0.0, 0.5592], ["Si", 0.6674, 0.1668, 0.5597], ["Si", 0.8334, 0.499, 0.5594], ["Si", 0.0008, 0.8328, 0.5598], ["Si", 0.0006, 0.3331, 0.5596], ["C", 0.1667, 0.5, 0.5454], ["C", 0.3333, 0.8333, 0.5454], ["C", 0.1667, 1.0, 0.5454], ["C", 0.3333, 0.3333, 0.5454], ["C", 0.5, 0.6667, 0.5454], ["C", 0.5, 0.1667, 0.5454], ["C", 0.6667, 0.5, 0.5454], ["C", 0.8333, 0.8333, 0.5454], ["C", 0.6667, 1.0, 0.5454], ["C", 0.8333, 0.3333, 0.5454], ["C", 0.0, 0.6667, 0.5454], ["C", 0.0, 0.1667, 0.5454], ["Si", 0.1667, 0.5, 0.5028], ["Si", 0.3333, 0.8333, 0.5028], ["Si", 0.1667, 1.0, 0.5028], ["Si", 0.3333, 0.3333, 0.5028], ["Si", 0.5, 0.6667, 0.5028], ["Si", 0.5, 0.1667, 0.5028], ["Si", 0.6667, 0.5, 0.5028], ["Si", 0.8333, 0.8333, 0.5028], ["Si", 0.6667, 1.0, 0.5028], ["Si", 0.8333, 0.3333, 0.5028], ["Si", 0.0, 0.6667, 0.5028], ["Si", 0.0, 0.1667, 0.5028], ["C", 0.1667, 0.6667, 0.4886], ["C", 0.3333, 0.0, 0.4886], ["C", 0.1667, 0.1667, 0.4886], ["C", 0.3333, 0.5, 0.4886], ["C", 0.5, 0.8333, 0.4886], ["C", 0.5, 0.3333, 0.4886], ["C", 0.6667, 0.6667, 0.4886], ["C", 0.8333, 0.0, 0.4886], ["C", 0.6667, 0.1667, 0.4886], ["C", 0.8333, 0.5, 0.4886], ["C", 0.0, 0.8333, 0.4886], ["C", 0.0, 0.3333, 0.4886], ["Si", 0.1667, 0.6667, 0.4462], ["Si", 0.3333, 0.0, 0.4462], ["Si", 0.1667, 0.1667, 0.4462], ["Si", 0.3333, 0.5, 0.4462], ["Si", 0.5, 0.8333, 0.4462], ["Si", 0.5, 0.3333, 0.4462], ["Si", 0.6667, 0.6667, 0.4462], ["Si", 0.8333, 0.0, 0.4462], ["Si", 0.6667, 0.1667, 0.4462], ["Si", 0.8333, 0.5, 0.4462], ["Si", 0.0, 0.8333, 0.4462], ["Si", 0.0, 0.3333, 0.4462], ["C", 1.0, 0.5, 0.4322], ["C", 0.1667, 0.8333, 0.4322], ["C", 0.0, 0.0, 0.4322], ["C", 0.1667, 0.3333, 0.4322], ["C", 0.3333, 0.6667, 0.4322], ["C", 0.3333, 0.1667, 0.4322], ["C", 0.5, 0.5, 0.4322], ["C", 0.6667, 0.8333, 0.4322], ["C", 0.5, 1.0, 0.4322], ["C", 0.6667, 0.3333, 0.4322], ["C", 0.8333, 0.6667, 0.4322], ["C", 0.8333, 0.1667, 0.4322], ["Si", 1.0, 0.5, 0.3896], ["Si", 0.1667, 0.8333, 0.3896], ["Si", 0.0, 0.0, 0.3896], ["Si", 0.1667, 0.3333, 0.3896], ["Si", 0.3333, 0.6667, 0.3896], ["Si", 0.3333, 0.1667, 0.3896], ["Si", 0.5, 0.5, 0.3896], ["Si", 0.6667, 0.8333, 0.3896], ["Si", 0.5, 1.0, 0.3896], ["Si", 0.6667, 0.3333, 0.3896], ["Si", 0.8333, 0.6667, 0.3896], ["Si", 0.8333, 0.1667, 0.3896], ["C", 0.1667, 0.6667, 0.3754], ["C", 0.3333, 0.0, 0.3754], ["C", 0.1667, 0.1667, 0.3754], ["C", 0.3333, 0.5, 0.3754], ["C", 0.5, 0.8333, 0.3754], ["C", 0.5, 0.3333, 0.3754], ["C", 0.6667, 0.6667, 0.3754], ["C", 0.8333, 0.0, 0.3754], ["C", 0.6667, 0.1667, 0.3754], ["C", 0.8333, 0.5, 0.3754], ["C", 0.0, 0.8333, 0.3754], ["C", 0.0, 0.3333, 0.3754], ["H", 0.1667, 0.6667, 0.3514], ["H", 0.3333, 0.0, 0.3514], ["H", 0.1667, 0.1667, 0.3514], ["H", 0.3333, 0.5, 0.3514], ["H", 0.5, 0.8333, 0.3514], ["H", 0.5, 0.3333, 0.3514], ["H", 0.6667, 0.6667, 0.3514], ["H", 0.8333, 0.0, 0.3514], ["H", 0.6667, 0.1667, 0.3514], ["H", 0.8333, 0.5, 0.3514], ["H", 0.0, 0.8333, 0.3514], ["H", 0.0, 0.3333, 0.3514], ["Si", 0.9944, 0.5004, 0.0006], ["Si", 0.1662, 0.8354, 0.0004], ["Si", 0.992, 0.003, 0.9994], ["Si", 0.1659, 0.3349, 0.0002], ["Si", 0.3302, 0.6688, 0.0009], ["Si", 0.327, 0.1649, 0.9998], ["Si", 0.4942, 0.498, 0.0008], ["Si", 0.6625, 0.8339, 0.9992], ["Si", 0.5016, 0.0034, 0.9989], ["Si", 0.6587, 0.3345, 0.0003], ["Si", 0.8325, 0.6664, 0.9986], ["Si", 0.8318, 0.1749, 0.0003], ["C", 0.1629, 0.6677, 0.0142], ["C", 0.3334, 0.0015, 0.0137], ["C", 0.1612, 0.1661, 0.014], ["C", 0.3306, 0.5023, 0.0145], ["C", 0.4983, 0.8348, 0.0137], ["C", 0.4924, 0.3317, 0.0146], ["C", 0.6647, 0.6676, 0.0131], ["C", 0.8274, 0.0026, 0.0134], ["C", 0.6641, 0.1695, 0.0141], ["C", 0.8293, 0.5008, 0.0143], ["C", 0.9981, 0.8366, 0.0128], ["C", 0.0001, 0.3361, 0.0144], ["Si", 0.1658, 0.6667, 0.0566], ["Si", 0.3339, 0.0005, 0.0563], ["Si", 0.1656, 0.1664, 0.0564], ["Si", 0.3328, 0.5003, 0.0567], ["Si", 0.5, 0.8336, 0.0563], ["Si", 0.4984, 0.3326, 0.0567], ["Si", 0.6664, 0.6668, 0.0561], ["Si", 0.8321, 0.0004, 0.0563], ["Si", 0.666, 0.1669, 0.0564], ["Si", 0.8326, 0.5002, 0.0564], ["Si", 0.9997, 0.8339, 0.056], ["Si", 0.0001, 0.3337, 0.0566], ["C", 0.1667, 0.5, 0.0706], ["C", 0.3333, 0.8333, 0.0706], ["C", 0.1667, 1.0, 0.0706], ["C", 0.3333, 0.3333, 0.0706], ["C", 0.5, 0.6667, 0.0706], ["C", 0.5, 0.1667, 0.0706], ["C", 0.6667, 0.5, 0.0706], ["C", 0.8333, 0.8333, 0.0706], ["C", 0.6667, 1.0, 0.0706], ["C", 0.8333, 0.3333, 0.0706], ["C", 0.0, 0.6667, 0.0706], ["C", 0.0, 0.1667, 0.0706], ["Si", 0.1667, 0.5, 0.1132], ["Si", 0.3333, 0.8333, 0.1132], ["Si", 0.1667, 1.0, 0.1132], ["Si", 0.3333, 0.3333, 0.1132], ["Si", 0.5, 0.6667, 0.1132], ["Si", 0.5, 0.1667, 0.1132], ["Si", 0.6667, 0.5, 0.1132], ["Si", 0.8333, 0.8333, 0.1132], ["Si", 0.6667, 1.0, 0.1132], ["Si", 0.8333, 0.3333, 0.1132], ["Si", 0.0, 0.6667, 0.1132], ["Si", 0.0, 0.1667, 0.1132], ["C", 0.1667, 0.6667, 0.1274], ["C", 0.3333, 0.0, 0.1274], ["C", 0.1667, 0.1667, 0.1274], ["C", 0.3333, 0.5, 0.1274], ["C", 0.5, 0.8333, 0.1274], ["C", 0.5, 0.3333, 0.1274], ["C", 0.6667, 0.6667, 0.1274], ["C", 0.8333, 0.0, 0.1274], ["C", 0.6667, 0.1667, 0.1274], ["C", 0.8333, 0.5, 0.1274], ["C", 0.0, 0.8333, 0.1274], ["C", 0.0, 0.3333, 0.1274], ["Si", 0.1667, 0.6667, 0.1698], ["Si", 0.3333, 0.0, 0.1698], ["Si", 0.1667, 0.1667, 0.1698], ["Si", 0.3333, 0.5, 0.1698], ["Si", 0.5, 0.8333, 0.1698], ["Si", 0.5, 0.3333, 0.1698], ["Si", 0.6667, 0.6667, 0.1698], ["Si", 0.8333, 0.0, 0.1698], ["Si", 0.6667, 0.1667, 0.1698], ["Si", 0.8333, 0.5, 0.1698], ["Si", 0.0, 0.8333, 0.1698], ["Si", 0.0, 0.3333, 0.1698], ["C", 1.0, 0.5, 0.1838], ["C", 0.1667, 0.8333, 0.1838], ["C", 0.0, 0.0, 0.1838], ["C", 0.1667, 0.3333, 0.1838], ["C", 0.3333, 0.6667, 0.1838], ["C", 0.3333, 0.1667, 0.1838], ["C", 0.5, 0.5, 0.1838], ["C", 0.6667, 0.8333, 0.1838], ["C", 0.5, 1.0, 0.1838], ["C", 0.6667, 0.3333, 0.1838], ["C", 0.8333, 0.6667, 0.1838], ["C", 0.8333, 0.1667, 0.1838], ["Si", 1.0, 0.5, 0.2264], ["Si", 0.1667, 0.8333, 0.2264], ["Si", 0.0, 0.0, 0.2264], ["Si", 0.1667, 0.3333, 0.2264], ["Si", 0.3333, 0.6667, 0.2264], ["Si", 0.3333, 0.1667, 0.2264], ["Si", 0.5, 0.5, 0.2264], ["Si", 0.6667, 0.8333, 0.2264], ["Si", 0.5, 1.0, 0.2264], ["Si", 0.6667, 0.3333, 0.2264], ["Si", 0.8333, 0.6667, 0.2264], ["Si", 0.8333, 0.1667, 0.2264], ["C", 0.1667, 0.6667, 0.2406], ["C", 0.3333, 0.0, 0.2406], ["C", 0.1667, 0.1667, 0.2406], ["C", 0.3333, 0.5, 0.2406], ["C", 0.5, 0.8333, 0.2406], ["C", 0.5, 0.3333, 0.2406], ["C", 0.6667, 0.6667, 0.2406], ["C", 0.8333, 0.0, 0.2406], ["C", 0.6667, 0.1667, 0.2406], ["C", 0.8333, 0.5, 0.2406], ["C", 0.0, 0.8333, 0.2406], ["C", 0.0, 0.3333, 0.2406], ["H", 0.1667, 0.6667, 0.2646], ["H", 0.3333, 0.0, 0.2646], ["H", 0.1667, 0.1667, 0.2646], ["H", 0.3333, 0.5, 0.2646], ["H", 0.5, 0.8333, 0.2646], ["H", 0.5, 0.3333, 0.2646], ["H", 0.6667, 0.6667, 0.2646], ["H", 0.8333, 0.0, 0.2646], ["H", 0.6667, 0.1667, 0.2646], ["H", 0.8333, 0.5, 0.2646], ["H", 0.0, 0.8333, 0.2646], ["H", 0.0, 0.3333, 0.2646], ["Lu", 0.7076, 0.0646, 0.7981], ["Lu", 0.6787, 0.0091, 0.6827], ["O", 0.2956, 0.6814, 0.8422], ["O", 0.1786, 0.8202, 0.6545], ["O", 0.2605, 0.1442, 0.9036], ["Lu", 0.0888, 0.2079, 0.8079], ["O", 0.9352, 0.0764, 0.8938], ["O", 0.1771, 0.8419, 0.963], ["O", 0.0334, 0.0133, 0.8351], ["Lu", 0.184, 0.6386, 0.6835], ["O", 0.7859, 0.7409, 0.7735], ["O", 0.4861, 0.5364, 0.8378], ["O", 0.619, 0.3697, 0.8375], ["Lu", 0.975, 0.2867, 0.8772], ["Lu", 0.6678, 0.5501, 0.7443], ["O", 0.8346, 0.6495, 0.6525], ["O", 0.9575, 0.5939, 0.7851], ["O", 0.1849, 0.3708, 0.9022], ["O", 0.9681, 0.5165, 0.8413], ["O", 0.7847, 0.2182, 0.836], ["O", 0.6837, 0.3997, 0.8978], ["O", 0.5054, 0.4982, 0.652], ["O", 0.6639, 0.3371, 0.6537], ["Lu", 0.4254, 0.8421, 0.7465], ["O", 0.9925, 0.4674, 0.9027], ["O", 0.1775, 0.3419, 0.9632], ["O", 0.9889, 0.4945, 0.9638], ["O", 0.0062, 0.5028, 0.6528], ["Lu", 0.8248, 0.9239, 0.7462], ["Lu", 0.1309, 0.9839, 0.9365], ["Lu", 0.9756, 0.7977, 0.8073], ["Lu", 0.659, 0.6527, 0.9381], ["O", 0.5062, 0.9966, 0.9621], ["Lu", 0.3415, 0.8443, 0.9358], ["O", 0.5305, 0.0183, 0.7142], ["Lu", 0.3138, 0.4723, 0.7449], ["O", 0.8499, 0.1305, 0.7136], ["O", 0.1771, 0.3404, 0.6534], ["Lu", 0.9608, 0.3057, 0.7439], ["O", 0.3735, 0.1563, 0.7175], ["Lu", 0.3331, 0.5328, 0.8712], ["O", 0.914, 0.101, 0.7776], ["Lu", 0.3451, 0.9911, 0.6834], ["O", 0.786, 0.7182, 0.8352], ["O", 0.1536, 0.2795, 0.724], ["Lu", 0.6292, 0.2156, 0.8695], ["O", 0.6658, 0.8341, 0.9611], ["Lu", 0.1553, 0.4985, 0.9365], ["O", 0.6181, 0.8673, 0.769], ["Lu", 0.1872, 0.1021, 0.7428], ["Lu", 0.6549, 0.5473, 0.8702], ["O", 0.846, 0.1614, 0.6532], ["O", 0.6155, 0.3803, 0.7757], ["O", 0.6662, 0.373, 0.7141], ["O", 0.2895, 0.6741, 0.9028], ["Lu", 0.3637, 0.8855, 0.8204], ["Lu", 0.6177, 0.7181, 0.8055], ["Lu", 0.1135, 0.6651, 0.8751], ["Lu", 0.7973, 0.3574, 0.9336], ["O", 0.3492, 0.6678, 0.6525], ["O", 0.7555, 0.7602, 0.8964], ["Lu", 0.1339, 0.5542, 0.8093], ["Lu", 0.868, 0.8208, 0.6816], ["O", 0.1574, 0.8559, 0.9002], ["O", 0.1518, 0.827, 0.8354], ["O", 0.3378, 0.1569, 0.6538], ["O", 0.869, 0.6666, 0.7147], ["O", 0.0849, 0.9034, 0.7664], ["O", 0.4198, 0.0563, 0.853], ["Lu", 0.0336, 0.1772, 0.6824], ["O", 0.2624, 0.7359, 0.7793], ["O", 0.0121, 0.5, 0.7163], ["O", 0.6461, 0.3357, 0.9645], ["O", 0.7479, 0.1696, 0.9036], ["O", 0.6883, 0.8175, 0.7074], ["O", 0.2667, 0.2232, 0.7849], ["Lu", 0.5751, 0.1984, 0.7463], ["O", 0.6523, 0.9017, 0.8328], ["Lu", 0.4892, 0.3327, 0.6828], ["O", 0.3223, 0.6736, 0.9637], ["Lu", 0.336, 0.3317, 0.9309], ["O", 0.4869, 0.4888, 0.7137], ["O", 0.4853, 0.4922, 0.964], ["Lu", 0.2105, 0.0165, 0.8656], ["O", 0.4925, 0.0289, 0.7819], ["O", 0.3053, 0.1538, 0.963], ["O", 0.131, 0.404, 0.7771], ["O", 0.2329, 0.817, 0.7147], ["Lu", 0.5021, 0.6516, 0.6823], ["Lu", 0.8065, 0.0309, 0.9341], ["O", 0.4866, 0.5148, 0.9018], ["Lu", 0.8413, 0.4878, 0.6837], ["O", 0.7786, 0.261, 0.7703], ["Lu", 0.0524, 0.7085, 0.7446], ["O", 0.9993, 0.9999, 0.6523], ["O", 0.3511, 0.6477, 0.7161], ["O", 0.141, 0.3712, 0.8406], ["O", 0.0074, 0.9882, 0.7124], ["O", 0.8323, 0.6664, 0.962], ["O", 0.4864, 0.5388, 0.7754], ["Lu", 0.8246, 0.9118, 0.8615], ["O", 0.9758, 0.007, 0.9618], ["Lu", 0.7933, 0.4026, 0.8091], ["Lu", 0.4625, 0.3709, 0.8066], ["O", 0.6749, 0.8307, 0.6523], ["O", 0.507, 0.9968, 0.653], ["O", 0.8361, 0.1923, 0.9633]]}, "definitions": "The barrier for holes is the channel's valence edge less the insulator's, and that for electrons is the insulator's conduction edge less the channel's. By our own rule, the glass's valence edge passes over one filled level for every 20 anions, which in oxides usually puts it 0.2 to 0.7 eV under the highest, and with nitrogen can put it further. Its conduction edge passes over up to as many empty levels that are spread over fewer than ten atoms.", "notes_on_the_results": {"caveats": ["Half or more of this design's stacks partly crystallised, so its mean barriers aren't those of a wholly amorphous insulator."]}, "run_times": ["r²SCAN and HSE06 on the channel's crystal (8 atoms): 8 s on 16 vCPUs (Intel Xeon).", "melt, quench and vibrations of the glass with PET-MAD, 6 runs (100 atoms): 776 to 1,995 s each on 4 vCPUs (AMD EPYC, Intel Xeon).", "r²SCAN relaxation of the glass in the DFT code, 6 runs (100 atoms): 135 to 831 s each on 16 vCPUs (AMD EPYC).", "levels of the glass in the DFT code, once with HSE06 and twice with dielectric-dependent PBE0, 6 runs (100 atoms): 531 to 915 s each on 16 vCPUs (AMD EPYC, Intel Xeon).", "melt and quench of the insulator on the channel with PET-MAD, 10 runs (275 atoms): 764 to 1,769 s each on 16 vCPUs (AMD EPYC, Intel Xeon).", "r²SCAN relaxation of the stack in the DFT code, 10 runs (371 atoms): 278 to 1,493 s each on 16 vCPUs (AMD EPYC, Intel Xeon)."]}